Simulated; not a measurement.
{"formula": "CsRbCuAs", "space_group": "Ama2", "property": "effective masses", "method": {"name": "r²SCAN+rVV10 without spin–orbit coupling or phonons, as the bare bands' conductivity masses, averaged over each edge's carriers at 300 K", "program": "The DFT code and BoltzTraP2 26.3.1", "known_error": "In our tests against HSE06 with spin–orbit coupling, r²SCAN's mean masses were 8% off for the electrons of 12 semiconductors and 13% off for the holes of nine, which were mostly too light."}, "notes": ["A carrier's mass is the harmonic mean over directions.", "The distance to the next band is the least at one k-point, among the states within 0.1 eV of the edge.", "The remaining notes are on the crystal's structure and ground state.", "The gap in r²SCAN+rVV10 is typically 20 to 30% too narrow, by our tests."], "caution": "The crystal's structure or ground state is in some doubt; see the notes after the results.", "structure": {"cell": {"a": 6.253, "b": 7.598, "c": 10.819}, "sites": [["Cs", "4b", 0.25, 0.1535, 0], ["Rb", "4b", 0.25, 0.1544, 0.3341], ["Cu", "4a", 0, 0, 0.672], ["As", "4b", 0.25, 0.2249, 0.6649]], "relaxed_in": "r²SCAN+rVV10", "starting_structure": "a calculated one from the Open Quantum Materials Database"}, "values": {"electron_mass_mₑ": 0.5, "electron_masses_by_direction_mₑ": {"along b": 0.44, "along a": 0.5, "along c": 0.59}, "electron_density_of_states_mass_mₑ": 0.86, "effective_density_of_conduction_states_at_300_K_per_cm3": 2e+19, "conduction_bottom_at": "Γ", "distance_to_the_next_conduction_band_eV": 0.0, "hole_mass_mₑ": 2.5, "hole_masses_by_direction_mₑ": {"along c": 1.7, "along a": 2.6, "along b": 4.9}, "hole_density_of_states_mass_mₑ": 2.4, "effective_density_of_valence_states_at_300_K_per_cm3": 9.3e+19, "valence_top_at": "Γ", "distance_to_the_next_valence_band_eV": 0.45}, "ground_state": {"method": "r²SCAN+rVV10", "program": "dft", "energy_above_hull_meV_per_atom": 12, "magnetic_order": "none"}, "notes_on_the_results": {"notes": ["The remaining notes are on the crystal's structure and ground state.", "The crystal lies 12 meV per atom above another structure of this formula, one from OQMD in space group P2_1/m."]}, "run_times": {"this_property": ["r²SCAN+rVV10 single point with band energies (8 atoms, 36 k-points, bands at 45 k-points): 27 s on 4 vCPUs (Intel Xeon).", "r²SCAN+rVV10 single point with band energies, 5 runs (8 atoms, 36 k-points): from 8 s (bands at 83 k-points) to 36 s (bands at 320 k-points) on 16 vCPUs (Intel Xeon), summing to 1.7 min.", "BoltzTraP2, band interpolation and Boltzmann transport (8 atoms, 5 bands, 602 irreducible k-points): 16 s on 4 vCPUs (AMD EPYC).", "Together these used 31 vCPU-minutes."]}}